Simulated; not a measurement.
{"formula": "SrZrO3", "space_group": "Pnma", "property": "relaxed structure and ground state", "method": {"name": "r²SCAN0", "program": "dft", "in_general": "The crystal is relaxed with density functional theory in a plane-wave PAW code, using r²SCAN0, a hybrid of r²SCAN with a quarter of exact exchange, with spin. DFT starts from a learned potential's guess (PET-MAD or PET-OMat) where that lies near the starting structure, and from the starting structure too where the guess goes far. A few collinear magnetic orders are tried wherever a moment survives, and the relaxation keeps the starting symmetry unless such an order lowers it. All this is at 0 K, for perfectly ordered crystals, without zero-point energy, spin–orbit coupling, a Hubbard U or long-range dispersion forces. Here r²SCAN relaxes each crystal first and searches its magnetic orders. r²SCAN0 then relaxes it again on a coarser k-mesh, and its energy is corrected to the usual mesh by the change that r²SCAN shows between the two. In HSE06, where we tested it, that leaves an error of about 2 meV per atom in an insulator, and up to 20 in a metal. Where both functionals give a crystal no moments and a gap of over 0.15 eV, and r²SCAN shows that the coarser mesh displaces its structure, that is corrected in the same way."}, "structure": {"cell": {"a": 5.809, "b": 8.171, "c": 5.768}, "sites": [["Sr", "4c", 0.0294, 0.25, 0.4937], ["Zr", "4a", 0, 0, 0], ["O", "4c", 0.4822, 0.25, 0.5726], ["O", "8d", 0.2154, 0.5382, 0.7153]], "relaxed_in": "r²SCAN0", "starting_structure": "a measured one from the Crystallography Open Database", "before_relaxation": {"space_group": "Pnma", "cell": {"a": 5.811, "b": 8.196, "c": 5.791}, "sites": [["Sr", "4c", 0.0242, 0.25, 0.496], ["Zr", "4a", 0, 0, 0], ["O", "4c", 0.488, 0.25, 0.589], ["O", "8d", 0.208, 0.525, 0.7197]]}}, "values": {"volume_Å3_per_atom": 13.69, "density_g_per_cm3": 5.5, "formation_energy_eV_per_atom": -3.643, "band_gap_eV": 6.51, "least_direct_gap_eV": 6.54, "magnetic_order": "none"}, "measured": ["Measured at an unlisted temperature: a = 5.811 Å, b = 8.196 Å and c = 5.791 Å (Cavalcante et al., Solid State Sciences 9, 1020, 2007; COD 1528398). The relaxed volume is 0.7% smaller. In the measured cell, the relaxed fractional coordinates put every atom within 0.12 Å of its measured place."], "notes_on_the_results": {"notes": ["Relaxed SrZrO₃: space group Pnma, 20 atoms in the primitive cell, 13.69 Å³ per atom, 5.50 g/cm³", "Neighbours: Sr has 10 O at 2.52 to 3.28 Å [2 more O at 3.42 Å]. Zr has 6 O at 2.09 Å [ZrO₆ octahedron]. O1 has 2 Zr at 2.09 Å (156° apart) and 4 Sr (2 at 2.52 to 2.67 and 2 at 3.21 to 3.28 Å). O2 has 2 Zr at 2.09 Å (157° apart) and 3 Sr (1 at 2.54, 1 at 2.79 and 1 at 2.89 Å). The shortest Sr–Zr distance is 3.41 Å.", "Formation energy: −3.643 eV per atom, from fcc Sr (space group Fm-3m, ferromagnetic in the lowest state that our search found in r²SCAN0, unlike the real metal), ω-Zr (space group P6/mmm; r²SCAN0 puts this form 18 meV per atom lower than hcp Zr) and O₂ molecules.", "Magnetism: no moments.", "r²SCAN had relaxed the crystal to 13.89 Å³ per atom.", "Band gap (r²SCAN0): 6.51 eV, indirect, from the zone-boundary point k = (0.5, 0, 0.5) to Γ. The least direct gap is 6.54 eV, at Γ. On this structure r²SCAN's gap is 4.32 eV, from a point near k = (0, 0.08, 0.12) to Γ, and its least direct gap is 4.35 eV. Here k is in the reciprocal axes of the conventional cell."]}, "run_times": {"this_calculation": ["r²SCAN single point, 3 runs (20 atoms): from 5 s (18 k-points) to 18 s (36 k-points, spin-polarised) on 4 vCPUs, summing to 37 s.", "r²SCAN single point (20 atoms, 150 k-points): 8 s on 16 vCPUs (Intel Xeon).", "r²SCAN relaxation (20 atoms, 36 k-points, 4 steps): 3 s on one H100 GPU.", "r²SCAN0 relaxation (20 atoms, 18 k-points, 5 steps): 67 s on 16 vCPUs (Intel Xeon).", "r²SCAN single point with band energies, 2 runs (20 atoms, 36 k-points): 5 s (bands at 7 k-points) and 11 s (bands at 73 k-points) on 16 vCPUs (Intel Xeon).", "r²SCAN single point with band energies (20 atoms, 36 k-points, bands at 32 k-points): 10 s on 4 vCPUs (AMD EPYC 9R45).", "r²SCAN0 single point with band energies (20 atoms, 24 k-points, bands at 4 k-points): 18 s on 16 vCPUs (AMD EPYC).", "Together these used 32 vCPU-minutes and 3 s of an H100."]}}